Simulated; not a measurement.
{"formula": "Gd5Mo2O12", "space_group": "P1", "property": "piezoelectric response", "method": {"name": "r²SCAN+U (U = 2.7 eV on Mo), from the Berry phases and stresses of strained cells, the Born charges and the vibrations at Γ, at 0 K, with those charges from Berry phases, and with the electronic permittivity in HSE06, in its magnetic order", "program": "dft", "known_error": "In our tests of r²SCAN on three crystals like wurtzite, d₃₃ was 2 to 20% from the measured one, and a soft crystal's coefficients, or those whose electrons' and atoms' parts largely cancel, can be much further off; none of those tests was on a magnet."}, "notes": ["Perturbation theory here doesn't take r²SCAN with spin, so the electronic permittivity, on which k² and g rest in part, is HSE06's. In our tests HSE06's electronic permittivity was 5% below the measured one in MnO, and 7 to 25% below PBEsol+U's in four oxides.", "The coefficients are the independent ones of one domain, in Voigt's notation, with x along a and y in the plane of a and b. e is for a held strain, and d for a free crystal. Both change sign in the inverted crystal.", "The remaining notes are on the crystal's structure and ground state.", "The gap in r²SCAN+U may be too narrow, but a U on Mo or W can also open a gap in a crystal that is really a metal.", "r²SCAN+U can choose the wrong magnetic order, or give one to a crystal that really has none.", "With a U, an order of the d orbitals can distort a crystal far more than it really does."], "caution": "The crystal's structure or ground state is in some doubt; see the notes after the results.", "structure": {"cell": {"a": 5.845, "b": 6.864, "c": 7.565, "alpha": 106.05, "beta": 90.11, "gamma": 115.11}, "sites": [["Gd", "1a", 0, 0, 0], ["Gd", "1a", 0.0005, 0.9864, 0.4656], ["Gd", "1a", 0.3074, 0.6113, 0.1365], ["Gd", "1a", 0.6128, 0.2226, 0.2793], ["Gd", "1a", 0.6225, 0.2349, 0.8144], ["Mo", "1a", 0.0944, 0.6101, 0.6397], ["Mo", "1a", 0.5468, 0.6109, 0.6338], ["O", "1a", 0.2115, 0.9195, 0.2139], ["O", "1a", 0.214, 0.9248, 0.7174], ["O", "1a", 0.3116, 0.6107, 0.8372], ["O", "1a", 0.3201, 0.6096, 0.4409], ["O", "1a", 0.4036, 0.2975, 0.06], ["O", "1a", 0.4081, 0.2777, 0.5603], ["O", "1a", 0.7171, 0.9235, 0.2169], ["O", "1a", 0.7402, 0.9443, 0.7242], ["O", "1a", 0.8172, 0.6109, 0.8151], ["O", "1a", 0.8228, 0.6109, 0.4552], ["O", "1a", 0.8991, 0.2955, 0.5571], ["O", "1a", 0.9042, 0.3044, 0.0663]], "relaxed_in": "r²SCAN+U (U = 2.7 eV on Mo)", "starting_structure": "a guess, made by putting other elements into another crystal's structure, and relaxing or resizing it with learned potentials"}, "values": {"largest_longitudinal_e_C_per_m2": 0.29, "largest_longitudinal_d_pC_per_N": 2.2, "largest_shear_d_pC_per_N": 4.2, "size_of_hydrostatic_d_pC_per_N": 1.3, "largest_longitudinal_g_mV_m_per_N": 13.7, "largest_thickness_coupling_k2_percent": 0.3, "largest_shear_thickness_coupling_k2_percent": 0.6, "largest_clamped_film_e31f_C_per_m2": 0.36, "largest_harvesting_figure_GPa": 0.8, "e_C_per_m2": {"e11": -0.25, "e12": -0.25, "e13": 0.12, "e14": -0.16, "e15": 0.04, "e16": -0.05, "e21": -0.05, "e22": -0.01, "e23": -0.01, "e24": -0.04, "e25": 0.02, "e26": -0.03, "e31": 0.11, "e32": 0.02, "e33": -0.05, "e34": 0.01, "e35": 0.01, "e36": -0.01}, "d_pC_per_N": {"d11": -2.0, "d12": -1.1, "d13": 1.9, "d14": -2.6, "d15": 0.9, "d16": -0.9, "d21": -0.4, "d22": 0.0, "d23": 0.1, "d24": -0.5, "d25": 0.4, "d26": -0.6, "d31": 0.9, "d32": 0.1, "d33": -0.6, "d34": 0.3, "d35": 0.1, "d36": -0.2}}, "ground_state": {"method": "r²SCAN+U", "program": "dft", "energy_above_hull_meV_per_atom": 0, "magnetic_order": "ferrimagnetic", "kind_of_order_is_decided_in_this_method": false}, "notes_on_the_results": {"notes": ["Elastic constants, with the atoms free and no field: C₁₁ = 203, C₁₂ = 91.3, C₁₃ = 115, C₂₂ = 278, C₂₃ = 124, C₃₃ = 257, C₄₄ = 71.4, C₅₅ = 57.1 and C₆₆ = 59.4 GPa, among others.", "The longitudinal e is largest in size along (x, y, z) = (0.92, 0.40, −0.04), at −0.29 C/m². Of that, −0.12 comes from the electrons with the atoms held, and −0.17 from the atoms' shifts, to which the vibration at 246 cm⁻¹ (66% O, 22% Mo and 12% Gd, by kinetic energy) gives −0.16.", "A plate's most nearly longitudinal thickness vibration has a coupling k² of up to 0.3%, with the plate's normal along (x, y, z) = (0.92, 0.38, −0.06). Along it, the static permittivity with the cell held is 18.3, and the stiffness against stretching is 204 GPa. A shear thickness vibration's k² is up to 0.6%, with the normal along (x, y, z) = (−0.70, −0.35, 0.63). Its motion is along (x, y, z) = (0.75, −0.10, 0.65), with an e of 0.22 C/m² in size and a stiffness at zero field of 54.6 GPa. The static permittivity along that normal is 15.8.", "In a film that its substrate holds in the plane, the transverse coefficient e₃₁,f, which is the charge on its faces for a stretch in the plane, is up to 0.36 C/m² in size, with the film's normal along (x, y, z) = (0.97, 0.22, −0.08). With that normal, e₃₁,f is +0.36 C/m² for a stretch along (x, y, z) = (0.16, −0.36, 0.92), against −0.17 for one across that. Of the +0.36, +0.15 comes from the electrons with the atoms held, and +0.21 from the atoms' shifts, to which the vibration at 465 cm⁻¹ (94% O, by kinetic energy) gives +0.14. The harvesting figure e₃₁,f²/ε is up to 0.80 GPa, with the normal along (x, y, z) = (0.97, 0.23, −0.09), where the film's relative permittivity is 18.5.", "In size, the largest longitudinal d is 2.2 pC/N, along (x, y, z) = (0.96, 0.28, −0.09). The largest voltage coefficient g of a plate with electrodes on its faces, which is d over the free crystal's permittivity, both along its normal, is 13.7 mV m/N, along (x, y, z) = (0.95, 0.30, −0.10). The largest shear coefficient of any cut is 4.2 pC/N in size, with the field along (x, y, z) = (−0.71, −0.30, 0.63), and the shear in a plane that contains the field. The hydrostatic coefficient, which is the polarisation that an equal pressure on all sides gives, is 1.3 pC/N in size.", "For comparison, the crystal was relaxed again and calculated wholly in PBEsol, with a U of 4.38 eV on Mo. Its volume there is 1.8% smaller. Its gap on the k-mesh is then 1.44 eV. That gives a largest longitudinal e of 0.27 C/m² and d of 2.1 pC/N. That relaxation, and any run in PBEsol with phonons or Berry phases, count in this record's times, but not in its values.", "The remaining notes are on the crystal's structure and ground state.", "The crystal's structure is within 0.1 Å of space group C2.", "The crystal's relaxation began in space group C2/m with 19 atoms in the primitive cell, and didn't keep that symmetry.", "The magnetic order is undecided, since the lowest states are too close to rank with confidence.", "Against the structure on which the magnetic orders were first compared, the lowest one's relaxation strains the crystal by up to 3.3% and shifts atoms by up to 0.13 Å.", "A U works against bonds between atoms of Mo or W, and favours moments in their place. In this crystal, atoms of Mo or W have moments, and their polyhedra share edges or faces. Not all such neighbours really bond. But if these do, their moments, their couplings and the gap may be false, and a form with shorter bonds may be more stable. An oxide may also seem much more stable than it is: of 36 with such moments, the U lowered the energy above the hull in 28, and by over 100 meV per atom in 11."]}, "run_times": {"this_property": ["r²SCAN+U finite-difference Γ-point phonons with their ground state (19 atoms, 60 k-points, spin-polarised): 33 min on 16 vCPUs (AMD EPYC).", "r²SCAN+U single point with Berry-phase polarisation, 128 runs (19 atoms, spin-polarised): from 33 s (100 k-points) to 2.4 min (150 k-points) on 16 vCPUs, summing to 1.9 h.", "HSE06 single point (19 atoms, 18 k-points, spin-polarised): 5.7 min on 16 vCPUs (AMD EPYC).", "HSE06 DFPT permittivity and Born charges with their ground state (19 atoms, 18 k-points, further k-points of its own for the field's response, spin-polarised): 8.6 min on 32 vCPUs (AMD EPYC).", "PBEsol+U single point, 4 runs (19 atoms, spin-polarised): from 21 s (24 k-points, light settings) to 53 s (48 k-points) on 4 vCPUs (AMD EPYC), summing to 2.4 min.", "PBEsol+U single point (19 atoms, 160 k-points, spin-polarised): 50 s on 16 vCPUs (AMD EPYC).", "PBEsol+U search for the lowest filling of the orbitals, 2 runs (19 atoms, 12 k-points, spin-polarised, light settings): 56 s to 3.6 min each on 4 vCPUs (AMD EPYC).", "PBEsol+U relaxation (19 atoms, 48 k-points, spin-polarised, 8 steps): 40 s on 16 vCPUs (AMD EPYC).", "PBEsol+U single point with band energies, 3 runs (19 atoms, 160 k-points, spin-polarised): from 39 s (bands at 15 k-points) to 65 s (bands at 156 k-points) on 16 vCPUs (AMD EPYC), summing to 2.6 min.", "PBEsol+U DFPT Γ-point phonons, permittivity and Born charges with their ground state (19 atoms, 60 k-points, further k-points of its own for the field's response, spin-polarised): 5.8 min on 16 vCPUs (AMD EPYC).", "PBEsol+U single point with Berry-phase polarisation, 13 runs (19 atoms, 150 k-points, spin-polarised): 45 s to 2.5 min each on 16 vCPUs, summing to 13 min.", "Together these used 51 vCPU-hours."]}}